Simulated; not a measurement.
{"formula": "FrCuCl4", "space_group": "C2/c", "property": "effective masses", "method": {"name": "r²SCAN+rVV10 without spin–orbit coupling or phonons, as the bare bands' conductivity masses, averaged over each edge's carriers at 300 K", "program": "The DFT code and BoltzTraP2 26.3.1"}, "notes": ["A carrier's mass is the harmonic mean over directions.", "The distance to the next band is the least at one k-point, among the states within 0.1 eV of the edge.", "Coordinates of k are in the reciprocal axes of the conventional cell.", "The remaining notes are on the crystal's structure and ground state.", "Nearly all the compounds of Fr from which the hull is built are copies of like elements' compounds, so a missing competing phase is likelier than usual.", "r²SCAN binds monovalent Cu in halides too weakly against divalent Cu and the metal, by 0.3 to 0.5 eV for each Cu atom in our tests against measurement. So it makes the real CuCl, CuBr and CuI unstable, and halides with less Cu too stable."], "caution": "Some of these results are doubtful; see the notes after them.", "structure": {"cell": {"a": 14.348, "b": 6.489, "c": 7.779, "beta": 106.31}, "sites": [["Fr", "4e", 0, 0.1793, 0.25], ["Cu", "4c", 0.25, 0.25, 0], ["Cl", "8f", 0.0978, 0.3265, 0.8965], ["Cl", "8f", 0.2124, 0.0238, 0.6285]], "relaxed_in": "r²SCAN+rVV10", "starting_structure": "a guess, made by putting other elements into another crystal's structure, with its cell estimated from like compounds, by learned potentials and a fit to DFT's volumes"}, "values": {"electron_mass_mₑ": 1.5, "electron_masses_by_direction_mₑ": {"at 15° from the normal to the bc plane": 0.55, "at 15° from c": 13, "along b": 19}, "electron_density_of_states_mass_mₑ": 6.9, "effective_density_of_conduction_states_at_300_K_per_cm3": 4.5e+20, "conduction_bottom_at": "near k = (0.41, 0, −0.45)", "distance_to_the_next_conduction_band_eV": 0.3, "hole_mass_mₑ": 12, "hole_masses_by_direction_mₑ": {"normal to the bc plane": 8.5, "along b": 13, "along c": 19}, "hole_density_of_states_mass_mₑ": 12, "effective_density_of_valence_states_at_300_K_per_cm3": 1.1e+21, "valence_top_at": "near k = (1, 0.24, 0)", "distance_to_the_next_valence_band_eV": 0.0}, "ground_state": {"method": "r²SCAN+rVV10", "program": "dft", "energy_above_hull_meV_per_atom": 34, "magnetic_order": "none"}, "notes_on_the_results": {"notes": ["The gap of these bands, 0.81 eV, is well under HSE06's with spin–orbit coupling, 1.74, but HSE06 can overstate the gaps of such compounds, so either may be the nearer.", "The remaining notes are on the crystal's structure and ground state.", "The crystal's relaxation moved far from the starting structure.", "At its size, the gap in r²SCAN+rVV10 is typically 20 to 40% too narrow, by our tests, and can be under half the real one."], "on_the_method": {"known_error": "We have no test on bands as narrow as its holes', whose masses depend strongly on the functional, and whose real carriers often hop as small polarons."}}, "run_times": {"this_property": ["r²SCAN+rVV10 single point with band energies, 5 runs (12 atoms, 72 k-points): from 28 s (bands at 58 k-points) to 54 s (bands at 320 k-points) on 16 vCPUs (Intel Xeon), summing to 3.6 min.", "r²SCAN+rVV10 single point with band energies (12 atoms, 72 k-points, bands at 2 k-points): 74 s on 4 vCPUs (Intel Xeon).", "BoltzTraP2, band interpolation and Boltzmann transport (12 atoms, 8 bands, 583 irreducible k-points): 6 s on 4 vCPUs (AMD EPYC).", "Together these used 64 vCPU-minutes."]}}